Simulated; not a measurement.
{"formula": "TaNiAu", "space_group": "C2/m", "property": "orbital make-up of the electronic states", "method": {"name": "r²SCAN, with Löwdin's projections of the states", "program": "our DFT code", "known_error": "In our tests on 61 crystals, our DFT code and VASP agreed within 0.05 eV on a centre and 1 point on a share nine times in ten, but another choice of orbitals often changes a share by 10 to 60% of itself, and typically moves a centre by 0.1 eV, or by 0.3 for an early metal's d and 0.7 for a metal's p."}, "notes": ["Our DFT code projects the states on free atoms' orbitals, made orthogonal by Löwdin's method, and our own script averages over energy, so counts and shares are approximate.", "A shell's centre is the mean energy of the middle 80% of its filled states, over all its element's atoms, and its marks are the means around their 10% and 90% points. Its count includes its share of the bonds, so a formally empty shell has one too.", "Energies are from the Fermi level, and states are counted down to −12 eV, or −17 for Ta 5d. A shell may have gaps between its marks, so its centre is a mean and needn't be a level. Weight in a distant band can pull a mark far out, and the centre too.", "Densities of states are of both spins, and are converged to about 5%, except beside narrow peaks and in dips. Those at the Fermi level are averaged over about 0.1 eV, so beside a steep edge they take in its tail.", "The rest of the states lies in shells that aren't named, such as most elements' outer s, or in no orbital, as between the atoms. Most metals' empty p shells aren't projected on, so their neighbours' counts and shares take in part of that weight.", "These states are calculated without spin–orbit coupling, which would split Au 5d and Ta 5d."], "values": {"filled_shells": {"Ta 5d": {"electrons_per_atom": 4.1, "centre_eV": -3.03, "lower_mark_eV": -6.5, "upper_mark_eV": -0.5}, "Ni 3d": {"electrons_per_atom": 8.8, "centre_eV": -2.36, "lower_mark_eV": -3.9, "upper_mark_eV": -1.2}, "Au 5d": {"electrons_per_atom": 9.5, "centre_eV": -5.71, "lower_mark_eV": -7.3, "upper_mark_eV": -3.5}}, "states_at_the_fermi_level_per_eV_per_atom": 0.57, "mean_states_per_eV_per_atom_in_ranges_from_the_fermi_level": {"−1.5 to 0 eV": 0.66, "−0.3 to 0 eV": 0.63, "0 to 0.3 eV": 0.52, "0 to 1.5 eV": 0.69}, "shares_at_the_fermi_level_percent": {"Ta 5d": 56, "Ni 3d": 28, "Au 5d": 4, "the rest": 12}, "states_at_the_fermi_level_per_eV_per_atom_of_its_element": {"Ta 5d": 0.95, "Ni 3d": 0.47, "Au 5d": 0.072}}, "structure": {"cell": {"a": 9.047, "b": 2.993, "c": 7.318, "beta": 114.38}, "sites": [["Ta", "4i", 0.0047, 0, 0.2799], ["Ni", "4i", 0.3314, 0, 0.4267], ["Au", "4i", 0.331, 0, 0.904]], "relaxed_in": "r²SCAN", "starting_structure": "a calculated one from the Alexandria database"}, "ground_state": {"method": "r²SCAN", "program": "our DFT code", "energy_above_hull_meV_per_atom": 34, "magnetic_order": "none"}, "notes_on_the_results": {"notes": ["Within 1.5 eV of the Fermi level the density of states, per eV and atom and averaged over about 0.1 eV, is highest (1.24) at −1.35 eV. Within 1.5 eV of the Fermi level it is lowest (0.37) at +0.45 eV."]}, "run_times": {"this_property": ["Our DFT code, r²SCAN single point with density of states (6 atoms, 13×13×13 k-mesh, 24×24×24 k-mesh for the density of states): 1.7 min on 16 vCPUs (AMD EPYC)."]}}